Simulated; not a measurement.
{"formula": "Cr2GaC", "space_group": "R-3m", "property": "relaxed structure and formation energy", "method": {"name": "r²SCAN", "program": "dft", "known_error": "On magnetic metals in our tests, it missed measured formation enthalpies by 0.08 eV per atom and volumes by 2% on average. Its competing phases and elements may have used any of our builds. Put on one zero, their energies agreed within 0.13 meV per atom in nine of ten, but about one magnetic run in fifty ended in another state."}, "notes": ["A learned potential took the relaxation's first steps, and DFT finished it. No distortion of lower symmetry was looked for, except any that an order of spins or orbitals brings, so the crystal may be unstable against one.", "The hull is built from a list of measured and predicted phases of these elements, in the same method. Most of those were relaxed by a learned potential and then loosely by DFT, which in a few left the potential's cell as it was.", "In our tests the cohesive energies of 22 transition metals missed by 0.4 eV per atom on average, and a compound carries its elements' errors in proportion.", "The states at the Fermi level are averaged over about 0.1 eV.", "r²SCAN puts the magnetic metals Cr, Fe and Co too low in energy beside many of their compounds, so one that has been made can seem unstable, most of all where that element is among its competing phases. In our tests, the formation energies of CoSb, Co₂P, Zr₂Co, HfCo₂, FeGe, FeSi and Cr₃Si lay about 0.1 to 0.2 eV per atom above measured ones, but those of Pt's alloys with Cr or Fe (CrPt₃, FePt, FePt₃ and Fe₃Pt) lay about as far below.", "r²SCAN can give a metal moments that are too large, or that the real one lacks, and can choose the wrong order."], "structure": {"cell": {"a": 2.957, "c": 18.862}, "sites": [["Cr", "6c", 0, 0, 0.2223], ["Ga", "3a", 0, 0, 0], ["C", "3b", 0, 0, 0.5]], "relaxed_in": "r²SCAN", "before_relaxation": {"source": "a calculated one from the Alexandria database", "space_group": "R-3m", "cell": {"a": 2.884, "c": 19.078}, "sites": [["Cr", "6c", 0, 0, 0.2216], ["Ga", "3a", 0, 0, 0], ["C", "3b", 0, 0, 0.5]]}}, "values": {"formation_energy_eV_per_atom": -0.083, "energy_above_hull_meV_per_atom": 21, "cohesive_energy_eV_per_atom": 4.44, "band_gap_eV": 0.0, "states_at_fermi_level_per_eV_per_atom": 0.42, "unenhanced_sommerfeld_coefficient_mJ_per_K2_per_mol_of_atoms": 0.99, "density_g_per_cm3": 6.48, "volume_Å3_per_atom": 11.9, "magnetic_order": "antiferromagnetic", "kind_of_order_is_decided_in_this_method": true, "net_moment_μB_per_formula_unit": 0.0, "dimensions_of_bonding": 3, "is_polar": false, "nearest_neighbours_Å": {"Cr–C": 2.0, "Cr–Ga": 2.7}, "neighbours": {"Cr": "3 C at 2.00 Å, 3 Ga at 2.70 Å and 9 Cr (3 at 2.70 and 6 at 2.96 Å)", "Ga": "6 Cr at 2.70 Å and 6 Ga at 2.96 Å [cuboctahedron]", "C": "6 Cr at 2.00 Å [CCr₆ octahedron, angles 85 to 95°]"}, "lowest_mixture_of_other_formulas": [{"formula": "Cr4Ga", "space_group": "I4/m", "share_of_atoms": 0.417, "formation_energy_eV_per_atom": -0.062, "structure_is_from": "Alexandria"}, {"formula": "CrGa", "space_group": "P4/mmm", "share_of_atoms": 0.333, "formation_energy_eV_per_atom": -0.126, "structure_is_by_analogy": true}, {"formula": "C", "share_of_atoms": 0.25}], "energy_above_that_mixture_meV_per_atom": -15}, "measured": ["Measured on Cr2GaC (Cr2AlC type, P63/mmc): Sommerfeld coefficient 5.062 mJ/(K²·mol of atoms) (specific heat).", "Measured on Cr2GaC (Cr2AlC type, P63/mmc): band gap 0 eV (a metal, no gap).", "Measured on Cr2GaC (P63/mmc): density 6.81 g/cm³ (theoretical density from lattice parameters)."], "notes_on_the_results": {"notes": ["Through its 3 C, Cr shares edges with 3 Cr, and corners with 9 Cr (Cr–C–Cr 95 to 180°). That count leaves out Ga.", "The formation energy is relative to antiferromagnetic bcc Cr, α-Ga and graphite.", "The crystal lies 21 meV per atom above another structure of this formula, one from the Materials Project in space group P6_3/mmc. That structure has a formation energy of −0.105 eV per atom and 11.9 Å³ per atom, and is listed with 8 atoms in its primitive cell. On its own mesh of k-points, that structure's gap is zero in r²SCAN. The Materials Project or the COD lists a sample in that space group."]}, "run_times": {"relaxation_and_ground_state": ["The learned potential PET-OMat, first guess at the structure, which DFT may not use (4 atoms): 9 s on 4 vCPUs (AMD EPYC).", "r²SCAN single point, 12 runs: from 7 s (4 atoms, 256 k-points, spin-polarised) to 15 s (8 atoms, 675 k-points, spin-polarised, light settings) on 4 vCPUs, summing to 1.9 min.", "r²SCAN single point, 8 runs (spin-polarised): from 6 s (8 atoms, 512 k-points, light settings) to 19 s (8 atoms, 1,323 k-points) on 16 vCPUs (AMD EPYC), summing to 88 s.", "r²SCAN relaxation, 2 runs (4 atoms, spin-polarised): 17 s (1,024 k-points, 9 steps) and 17 s (722 k-points, 7 steps) on 4 vCPUs (AMD EPYC).", "r²SCAN relaxation, 5 runs (spin-polarised): from 8 s (8 atoms, 400 k-points, 6 steps) to 20 s (4 atoms, 6,125 k-points, 5 steps) on 16 vCPUs (AMD EPYC), summing to 80 s.", "r²SCAN single point with band energies (8 atoms, 1,323 k-points, bands at 254 k-points, spin-polarised): 13 s on 16 vCPUs (AMD EPYC).", "Together these used 59 vCPU-minutes."]}}